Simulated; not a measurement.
{"formula": "PdGe2", "space_group": "Fm-3m", "property": "Raman spectrum", "method": {"name": "harmonic modes at Γ, from force constants by perturbation theory in r²SCAN", "program": "The DFT code, with our own scripts for the modes and their symmetries", "known_error": "In our tests on 8 metals, half of 23 measured Raman lines were met within 2.1%, but three were 13 to 15% off."}, "notes": ["The lines' areas aren't calculated.", "The k-points can move a metal's low modes far: in our tests a denser mesh raised one by half in one metal, and made a large imaginary one real in another."], "caution": "Some of these results are doubtful; see the notes after them.", "structure": {"cell": {"a": 6.012}, "sites": [["Pd", "4a", 0, 0, 0], ["Ge", "8c", 0.25, 0.25, 0.25]], "relaxed_in": "r²SCAN", "starting_structure": "a guess, made by putting other elements into a known structure and scaling its cell"}, "values": {"lines_allowed_by_symmetry": 1, "strongest_line_cm-1": 155, "strongest_line_percent_of_area": null, "strongest_line_efficiency_1e-9_per_cm_per_sr": null, "total_efficiency_1e-9_per_cm_per_sr": null, "lines": [{"frequency_cm-1": 155, "symmetry": "T2g", "kinetic_energy_and_motion": "Ge 100%"}], "optical_modes_by_where_symmetry_allows_them": {"Raman": "T2g", "infrared": "T1u"}}, "ground_state": {"method": "r²SCAN", "program": "dft", "energy_above_hull_meV_per_atom": 150, "magnetic_order": "none"}, "notes_on_the_results": {"notes": ["In r²SCAN the crystal has no gap, so any laser would be in resonance.", "A separate calculation of its harmonic spectrum, by frozen waves, found no imaginary mode at its own wavevectors.", "The remaining notes are on the crystal's structure and ground state.", "Another structure of this formula, one built by analogy with a form of PtGe₂, in space group Pnnm, lies 45 meV per atom below the crystal."]}, "run_times": {"this_property": ["r²SCAN DFPT Γ-point phonons with their ground state (3 atoms, 16×16×16 k-mesh): 79 s on 16 vCPUs (Intel Xeon)."]}}